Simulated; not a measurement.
{"material": "amorphous SiO₂/largely crystalline HfO₂ with an oxide layer of 50% Ga and 50% Tc", "family": "dipole layers between amorphous silica and largely crystalline hafnia", "design": {"dopant": "Ga", "codopant": "Tc", "share": 50}, "added_cations_1e14_per_cm2": {"Ga": 3.63, "Tc": 3.63}, "method": "Learned potentials made this structure. NEP89 quenched the two films, and PET-MAD relaxed them, and then, with every mass set to 25 u, melted the middle of the stack at 5000 K, held it at 3200 K for 4.5 ps, cooled it to 1400 K in 9 ps and then to 100 K, and relaxed it. r²SCAN at 500 eV (PAW, Γ point, dipole correction) then relaxed it for up to 12 steps, towards 0.12 eV/Å. Atoms tagged 0 stayed where the potentials put them, and those tagged 2 moved as one body. The undoped stacks' and crystalline oxides' values were calculated beforehand in the DFT code, with the same PAW files. A threshold shift is the vacuum step of a blank, which is the same stack with a layer of HfO₂, less this stack's. In trials with Tc alone, no chain of bonds joined the silica to the hafnia in 8 of 11 cells. The shift of such a cell is that of two separate faces with the oxide between them, and not of a bonded gate stack.", "check_against_measurements": "This method missed its check: for six elements, differences between mean shifts were 0.32 V off, where 0.25 was allowed and predicting no change gives 0.44. That supports a large change's direction, and not its size. The other quantities are unchecked. No measured shift was compared for Ga. No measured shift was compared for Tc.", "limits": "There is no silicon channel, gate metal or fixed charge, and the layer was put at the interface by hand. The potentials have no explicit long-range electrostatics. PET-MAD's energies favour large dipoles more than r²SCAN's do, so it probably exaggerates differences between layers. The slab's free faces can set its gap. The melt's height is fixed by an assumed volume for each oxide, which the added thickness mostly repeats.", "note": "This is one small glass. Its step scatters from glass to glass by 0.6 to 1.2 V, depending on the layer, so only the mean of many is a prediction. A state's shares are as the DFT code divides it among the atoms, and another division would give other shares.", "zero_of_the_shifts": "The blank only adds HfO₂ to HfO₂, which should shift nothing, yet its vacuum step lies 0.26 ± 0.05 V from that of the stack with no layer, for an unknown cause. So the zero of these shifts is unsure by about that much, and those from the blank were mostly more negative than the measured ones. This layer's mean shift is negative from the blank and positive from the stack with no layer, so the calculation doesn't show which way it moves a threshold.", "threshold_shift_of_all_cells_V": {"mean": -0.066, "standard_error": 0.079, "cells": 108, "mean_from_the_stack_with_no_layer": 0.228}, "r2SCAN": {"vacuum_step_hafnia_less_silica_eV": -1.173, "slab_gap_eV": 0.794, "highest_filled_state_shares": {"O": 0.95, "Si": 0.0, "Hf": 0.05, "Tc": 0.0, "Ga": 0.0}, "lowest_empty_state_shares": {"O": 0.46, "Si": 0.0, "Hf": 0.02, "Tc": 0.5, "Ga": 0.01}, "threshold_shift_V": 0.399, "largest_force_left_eV_per_angstrom": 0.078, "dopants": {"Ga": {"effective_coordination_number": 4.67, "oxygen_bond_angstrom": 1.929, "share_of_its_oxygens_on_Si": 0.05, "share_of_its_oxygens_on_Hf": 0.79}, "Tc": {"effective_coordination_number": 3.92, "oxygen_bond_angstrom": 1.721, "share_of_its_oxygens_on_Si": 0.0, "share_of_its_oxygens_on_Hf": 0.44}}, "Si_O_Si_bridges": 47, "oxygens_on_one_Si": 2, "O_O_bonds": 0}, "structure_from_the_learned_potentials": {"cell_angstrom": [10.5, 10.5, 31.0], "elements": "O O O O O O Si O O O O Si O Si O O O O O O Si Si O O O Si O O Si Si O O Si O O O Si Si O O O Si O Si O Si O O O O O Si Si Si O O Si Si O Si O Si O Si O O O Si O O O Si O O O Hf O O O Hf Hf Hf O O O Hf Hf O O O O O O O O O O O Hf O O Hf O Hf O Hf O O Hf Hf O O Hf O O Hf Hf Hf O O O O O Hf Hf Hf O O O O O O Hf O O O Hf Hf O O Hf Hf O O O O O Tc O O O O O O Tc O O Tc Ga O O O O Ga O O O Ga O O Tc Ga", "tags": "1000110101101101010001000110101111010011010010111001100011011011001000101211222212112122121222211111122121122121211221122221211112122112111222121111111111111111111111111111", "positions_angstrom": [[3.708, 5.971, 18.003], [0.661, 9.747, 8.418], [6.392, 0.08, 6.153], [7.056, 6.276, 8.043], [9.116, 1.112, 11.999], [6.569, 4.442, 9.888], [3.548, 4.322, 8.665], [7.557, 2.587, 18.207], [1.014, 5.761, 5.795], [2.206, 8.839, 10.546], [6.686, 7.826, 13.556], [2.032, 4.522, 6.094], [3.783, 7.019, 11.798], [6.39, 9.354, 10.214], [0.21, 8.219, 6.3], [8.56, 2.09, 9.692], [8.786, 9.761, 7.143], [3.618, 5.416, 9.823], [6.623, 9.384, 8.568], [3.448, 2.837, 9.312], [7.683, 5.137, 8.974], [3.542, 8.601, 11.471], [4.848, 4.446, 7.696], [6.923, 8.059, 6.218], [3.56, 4.6, 5.442], [10.357, 5.982, 9.736], [4.978, 4.543, 11.951], [0.083, 6.417, 8.207], [1.636, 10.081, 9.674], [8.781, 2.547, 8.168], [7.135, 8.074, 10.904], [2.483, 4.662, 12.099], [1.691, 9.448, 13.56], [3.185, 9.368, 12.876], [0.452, 0.403, 6.04], [0.624, 2.783, 12.167], [10.4, 6.648, 6.597], [6.131, 1.59, 6.721], [0.582, 4.599, 10.23], [9.032, 7.519, 12.64], [1.228, 3.154, 5.645], [0.934, 4.324, 11.816], [7.602, 1.926, 7.28], [0.953, 1.858, 6.606], [0.323, 7.125, 10.773], [5.069, 4.354, 6.089], [8.768, 5.808, 9.959], [4.842, 9.198, 10.702], [7.097, 2.84, 11.809], [2.431, 1.623, 7.216], [10.278, 2.245, 7.66], [0.235, 1.223, 11.908], [7.874, 1.582, 11.074], [3.51, 1.493, 8.408], [5.62, 2.829, 5.769], [5.017, 1.381, 7.874], [7.481, 7.244, 12.287], [6.519, 4.348, 11.515], [8.871, 6.285, 6.11], [3.726, 5.439, 11.445], [0.804, 0.714, 10.478], [7.275, 6.494, 6.452], [7.272, 5.621, 12.167], [0.024, 7.024, 12.379], [2.263, 4.556, 7.706], [8.531, 4.134, 8.036], [6.917, 0.303, 10.786], [10.399, 9.663, 6.973], [6.222, 5.468, 5.697], [3.064, 0.186, 9.217], [9.554, 1.568, 19.667], [7.186, 9.444, 7.032], [9.208, 6.724, 19.983], [3.997, 10.197, 25.545], [7.37, 3.925, 21.627], [7.484, 5.39, 20.251], [9.233, 2.55, 23.544], [7.493, 7.756, 25.5], [7.499, 10.199, 25.548], [5.744, 3.798, 25.128], [5.759, 2.605, 21.433], [7.496, 1.139, 24.023], [7.497, 1.468, 21.873], [0.523, 6.639, 21.919], [3.995, 2.504, 25.495], [9.16, 8.044, 21.479], [3.999, 6.384, 24.022], [9.246, 0.02, 23.734], [0.142, 5.493, 18.14], [3.994, 4.947, 25.553], [7.525, 6.599, 21.922], [2.239, 2.544, 23.543], [0.5, 4.944, 25.558], [9.241, 7.798, 23.542], [5.748, 0.021, 23.731], [1.24, 7.813, 17.119], [0.01, 0.02, 18.044], [2.352, 1.5, 19.999], [2.284, 2.86, 21.465], [5.692, 4.082, 19.649], [4.081, 3.896, 21.655], [5.749, 9.049, 25.12], [5.742, 2.547, 23.54], [5.784, 9.499, 17.666], [7.494, 4.948, 25.557], [9.161, 2.729, 21.46], [9.277, 6.106, 15.84], [0.49, 2.502, 25.498], [9.243, 3.798, 25.132], [5.69, 8.133, 21.342], [5.748, 5.268, 23.738], [0.486, 3.867, 21.738], [7.496, 6.387, 24.028], [2.374, 6.96, 20.011], [6.862, 2.573, 14.994], [2.25, 9.046, 25.12], [0.5, 6.381, 24.025], [0.782, 0.259, 19.993], [3.879, 5.556, 15.195], [2.255, 7.793, 23.536], [7.489, 2.505, 25.5], [4.003, 7.754, 25.493], [9.248, 5.271, 23.745], [0.145, 9.307, 16.404], [3.996, 1.135, 24.02], [0.448, 5.352, 20.336], [4.089, 6.598, 21.931], [0.484, 9.09, 21.111], [0.427, 1.333, 21.814], [0.505, 7.752, 25.492], [6.728, 8.226, 16.58], [2.248, 5.266, 23.735], [9.247, 9.05, 25.125], [7.52, 9.054, 21.236], [9.574, 1.928, 16.556], [0.498, 10.193, 25.551], [2.768, 8.029, 18.233], [4.017, 5.43, 20.313], [5.29, 9.27, 19.571], [2.244, 0.018, 23.732], [0.495, 1.134, 24.025], [2.246, 3.797, 25.128], [7.77, 5.582, 18.054], [5.749, 7.796, 23.536], [0.873, 0.223, 12.979], [4.868, 3.556, 16.941], [5.76, 6.623, 19.986], [3.625, 4.797, 16.658], [3.766, 9.139, 21.561], [9.24, 8.045, 17.698], [7.827, 0.017, 17.698], [2.435, 9.685, 19.278], [1.009, 7.997, 13.2], [2.24, 4.367, 19.974], [8.852, 1.379, 17.955], [9.236, 4.22, 20.034], [6.378, 10.366, 14.619], [5.733, 1.358, 15.204], [5.682, 2.649, 18.381], [9.135, 9.199, 15.206], [4.069, 8.882, 17.059], [5.482, 1.035, 16.995], [4.315, 1.756, 14.411], [7.45, 8.625, 14.967], [0.132, 5.422, 12.726], [1.628, 9.683, 15.146], [5.23, 1.475, 19.705], [2.185, 8.035, 21.593], [4.036, 1.35, 21.926], [2.125, 4.066, 16.628], [9.245, 6.333, 17.504], [3.902, 0.132, 20.348]]}, "structure_after_r2SCAN": {"cell_angstrom": [10.5, 10.5, 31.0], "elements": "O O O O O O Si O O O O Si O Si O O O O O O Si Si O O O Si O O Si Si O O Si O O O Si Si O O O Si O Si O Si O O O O O Si Si Si O O Si Si O Si O Si O Si O O O Si O O O Si O O O Hf O O O Hf Hf Hf O O O Hf Hf O O O O O O O O O O O Hf O O Hf O Hf O Hf O O Hf Hf O O Hf O O Hf Hf Hf O O O O O Hf Hf Hf O O O O O O Hf O O O Hf Hf O O Hf Hf O O O O O Tc O O O O O O Tc O O Tc Ga O O O O Ga O O O Ga O O Tc Ga", "tags": "1000110101101101010001000110101111010011010010111001100011011011001000101211222212112122121222211111122121122121211221122221211112122112111222121111111111111111111111111111", "positions_angstrom": [[3.648, 5.602, 17.909], [0.661, 9.747, 8.418], [6.392, 0.08, 6.153], [7.056, 6.276, 8.043], [9.124, 1.096, 12.005], [6.567, 4.414, 9.865], [3.548, 4.322, 8.665], [7.464, 2.215, 18.143], [1.014, 5.761, 5.795], [2.215, 8.814, 10.526], [6.637, 7.679, 13.519], [2.032, 4.522, 6.094], [3.782, 7.005, 11.804], [6.39, 9.326, 10.206], [0.21, 8.219, 6.3], [8.571, 2.074, 9.691], [8.786, 9.761, 7.143], [3.62, 5.426, 9.814], [6.623, 9.384, 8.568], [3.448, 2.837, 9.312], [7.683, 5.137, 8.974], [3.541, 8.584, 11.464], [4.848, 4.446, 7.696], [6.923, 8.059, 6.218], [3.56, 4.6, 5.442], [10.352, 5.973, 9.726], [4.976, 4.524, 11.93], [0.083, 6.417, 8.207], [1.643, 10.068, 9.669], [8.781, 2.547, 8.168], [7.113, 8.02, 10.877], [2.482, 4.646, 12.073], [1.68, 9.42, 13.56], [3.17, 9.345, 12.872], [0.452, 0.403, 6.04], [0.627, 2.772, 12.166], [10.4, 6.648, 6.597], [6.131, 1.59, 6.721], [0.573, 4.59, 10.22], [9.006, 7.482, 12.615], [1.228, 3.154, 5.645], [0.932, 4.31, 11.802], [7.602, 1.926, 7.28], [0.953, 1.858, 6.606], [0.319, 7.118, 10.761], [5.069, 4.354, 6.089], [8.764, 5.808, 9.961], [4.844, 9.188, 10.705], [7.074, 2.787, 11.788], [2.431, 1.623, 7.216], [10.278, 2.245, 7.66], [0.244, 1.208, 11.925], [7.887, 1.548, 11.063], [3.51, 1.493, 8.408], [5.62, 2.829, 5.769], [5.017, 1.381, 7.874], [7.467, 7.169, 12.238], [6.509, 4.295, 11.486], [8.871, 6.285, 6.11], [3.727, 5.43, 11.433], [0.817, 0.68, 10.507], [7.275, 6.494, 6.452], [7.299, 5.545, 12.133], [0.008, 7.008, 12.358], [2.263, 4.556, 7.706], [8.531, 4.134, 8.036], [6.946, 0.254, 10.794], [10.399, 9.663, 6.973], [6.222, 5.468, 5.697], [3.064, 0.186, 9.217], [9.429, 1.177, 19.637], [7.186, 9.444, 7.032], [9.099, 6.326, 19.921], [3.885, 9.768, 25.491], [7.242, 3.521, 21.552], [7.378, 4.998, 20.183], [9.121, 2.122, 23.489], [7.381, 7.328, 25.445], [7.387, 9.771, 25.493], [5.632, 3.369, 25.073], [5.659, 2.17, 21.382], [7.384, 0.711, 23.968], [7.389, 1.058, 21.806], [0.425, 6.229, 21.852], [3.882, 2.075, 25.44], [9.037, 7.635, 21.431], [3.887, 5.955, 23.967], [9.134, -0.409, 23.679], [0.054, 5.161, 18.081], [3.881, 4.518, 25.499], [7.421, 6.188, 21.858], [2.127, 2.115, 23.488], [0.387, 4.515, 25.503], [9.129, 7.369, 23.488], [5.636, -0.408, 23.676], [1.246, 7.495, 17.032], [-0.08, -0.279, 17.996], [2.236, 1.11, 19.957], [2.159, 2.465, 21.419], [5.578, 3.665, 19.57], [3.976, 3.469, 21.589], [5.636, 8.62, 25.065], [5.63, 2.119, 23.485], [5.687, 9.183, 17.627], [7.382, 4.52, 25.503], [9.037, 2.345, 21.422], [9.171, 5.795, 15.796], [0.377, 2.073, 25.444], [9.131, 3.37, 25.078], [5.576, 7.707, 21.297], [5.636, 4.84, 23.683], [0.365, 3.471, 21.678], [7.384, 5.958, 23.973], [2.282, 6.563, 19.936], [6.83, 2.407, 15.009], [2.138, 8.617, 25.066], [0.388, 5.952, 23.97], [0.672, -0.135, 19.963], [3.908, 5.267, 15.11], [2.143, 7.364, 23.481], [7.376, 2.077, 25.446], [3.891, 7.326, 25.439], [9.135, 4.843, 23.691], [0.151, 9.007, 16.373], [3.884, 0.706, 23.966], [0.33, 4.952, 20.27], [3.959, 6.172, 21.875], [0.376, 8.682, 21.046], [0.318, 0.928, 21.757], [0.392, 7.323, 25.437], [6.695, 7.963, 16.543], [2.136, 4.837, 23.68], [9.135, 8.622, 25.071], [7.399, 8.638, 21.16], [9.497, 1.598, 16.53], [0.385, 9.764, 25.496], [2.738, 7.671, 18.191], [3.903, 5.01, 20.272], [5.162, 8.837, 19.505], [2.132, -0.411, 23.677], [0.383, 0.705, 23.97], [2.133, 3.369, 25.073], [7.666, 5.262, 18.004], [5.637, 7.368, 23.481], [0.88, 0.225, 13.018], [4.775, 3.203, 16.855], [5.638, 6.204, 19.936], [3.579, 4.478, 16.537], [3.654, 8.707, 21.505], [9.231, 7.715, 17.674], [7.767, -0.324, 17.627], [2.332, 9.311, 19.221], [0.979, 7.985, 13.182], [2.126, 3.969, 19.919], [8.764, 1.037, 17.924], [9.12, 3.81, 19.965], [6.45, 10.212, 14.537], [5.737, 1.148, 15.134], [5.547, 2.264, 18.328], [9.138, 8.918, 15.189], [4.011, 8.546, 16.983], [5.427, 0.722, 16.904], [4.344, 1.527, 14.29], [7.462, 8.342, 14.953], [0.136, 5.412, 12.713], [1.6, 9.584, 15.159], [5.135, 1.04, 19.617], [2.073, 7.602, 21.543], [3.95, 0.915, 21.858], [2.062, 3.797, 16.427], [9.153, 6.007, 17.458], [3.784, -0.286, 20.306]]}, "run_times": ["melt and quench of 2 cells with the learned potential PET-MAD, 64 runs (172 atoms): 3,094 to 6,171 s each on 4 vCPUs (AMD EPYC, Intel Xeon).", "r²SCAN relaxation, 128 runs (172 atoms): 133 to 1,219 s each on 16 vCPUs (AMD EPYC, Intel Xeon).", "HSE06 single point, 4 runs (172 atoms): 680 to 1,584 s each on 16 vCPUs (AMD EPYC, Intel Xeon)."]}